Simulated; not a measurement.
{"formula": "WRhIr2", "space_group": "Amm2", "property": "optical response and colour of a metal", "method": {"name": "r²SCAN", "program": "dft", "known_error": "In our tests on 21 metals, its reflectance near 633 nm missed the measured one by 4 percentage points in the median, but by 19 to 28 in copper, TiN and AuAl₂, and in an earlier test by 38 in VN."}, "notes": ["The spectrum is that of independent particles, without local fields or spin–orbit coupling. The free electrons' damping isn't calculated, but taken as 0.1 eV. The transitions between bands are smeared by 0.1 eV, and their lifetimes, which would smooth peaks and dips, are left out.", "A reflectance is a flat surface's at normal incidence, and the colour is that of its mirror reflection in daylight. They and ε are means over polarisations. The film is free-standing and has that mean ε, and the sunlight is AM1.5G. The sphere is far smaller than the wavelength, and a value for a range is a mean over photon energy.", "The lowest plasmon is taken as the first energy at which ε₁ rises through zero with an ε₂ under 2, or under 5 if that zero is sharp."], "structure": {"cell": {"a": 4.38, "b": 5.489, "c": 9.523}, "sites": [["W", "2a", 0, 0, 0], ["W", "2b", 0.5, 0, 0.3346], ["Rh", "4d", 0, 0.2489, 0.2508], ["Ir", "2a", 0, 0, 0.5016], ["Ir", "2b", 0.5, 0, 0.8345], ["Ir", "4e", 0.5, 0.2491, 0.5856]], "relaxed_in": "r²SCAN", "starting_structure": "a calculated one from the Open Quantum Materials Database"}, "values": {"unscreened_plasma_energy_of_free_electrons_eV": 4.47, "least_unscreened_plasma_energy_over_polarisations_eV": 4.23, "polarisation_of_plasmon_and_onset": "none, as they are those of the mean ε", "lowest_plasmon_eV": null, "interband_onset_eV": null, "reflectance_percent": {"450 nm": 62, "550 nm": 60, "633 nm": 58, "650 nm": 58}, "permittivity_at_633_nm": {"ε1": 19, "ε2": 34}, "interband_ε2": {"0.5 eV": 62, "0.75 eV": 44, "1 eV": 36, "1.25 eV": 33, "1.5 eV": 29, "2 eV": 35, "3 eV": 38, "5 eV": 12}, "colour_CIELAB": {"L*": 82, "a*": -1, "b*": -2, "C*": 2}, "sunlight_absorbed_by_an_opaque_piece_percent": 39, "daylight_through_a_10_nm_film_percent": 10, "width_of_hyperbolic_range_eV": 0.0, "absorption_of_a_small_sphere_in_water_um2_per_um3": {"400 to 700 nm": 5.9, "700 to 1350 nm": 3.3}, "mean_interband_ε2_from_800_to_2500_nm": 39}, "ground_state": {"method": "r²SCAN", "program": "dft", "energy_above_hull_meV_per_atom": 0, "magnetic_order": "none"}, "notes_on_the_results": {"notes": ["The free electrons' plasma energy is 4.47 eV (4.6 along a, 4.6 along b and 4.2 along c). The mean ε₁ first rises through zero at 0.93 eV, but with an ε₂ of 42 that is too damped to count as a plasmon. The mean ε has no plasmon up to 24 eV.", "Up to 8 eV, the mean ε₂ of the transitions between bands has a local peak of 42 at 2.4 eV. It is already over 1 at 0.3 eV, the lowest energy that is looked at, so no onset is given.", "At 633 nm, depending on the polarisation, it reflects 60% along a, 56% along b and 56% along c, a contrast of 4 points.", "The absorption of a small sphere of it in water has no strong, clear peak between 0.5 and 5 eV, but rises to 33 μm² per μm³ by 5 eV. The sphere's plasmon needs ε₁ near −3.5 and a small ε₂.", "From 2.59 eV to 3.33 eV, ε₁ is negative for one polarisation and positive for another, and that is the widest of several such stretches. But to count as hyperbolic it has to be larger in size than ε₂ in both, and no such range is 0.05 eV wide. Within that stretch it comes nearest at 3.00 eV, where ε is −6.9 + 36i along a, 6.6 + 38i along b and 7.4 + 39i along c."]}, "run_times": {"this_property": ["r²SCAN single point with independent-particle optics (8 atoms, 576 k-points, 288-point k-mesh for the optics, 143 bands, k·p interpolation between the k-points): 90 s on 4 vCPUs (AMD EPYC)."]}}